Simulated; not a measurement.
{"formula": "K4CaU3O12", "space_group": "Im-3m", "property": "lattice thermal conductivity", "of": {"temperature_K": 300}, "method": {"name": "harmonic phonons by finite displacements in r²SCAN", "program": "Our DFT code for the forces and phonopy 4.13 for the interpolation, with our own scripts for the force constants and sums", "known_error": "In our tests of r²SCAN, 11 of 136 crystals with a measured structure had an imaginary mode, and in 7 crystals whose lowest mode was at 20i to 73i cm⁻¹, VASP's lay within 9 cm⁻¹ of it."}, "notes": ["The vibrations are calculated without spin–orbit coupling, which can shift them with such heavy atoms.", "The remaining notes are on the crystal's structure and ground state.", "Where empty 5f levels set the gap, that in r²SCAN can be far narrower than a hybrid functional's, and we haven't tested it against measurement.", "With spin–orbit coupling a gap in r²SCAN is usually too narrow, so it needn't be nearer the real one than the gap without."], "caution": "Some of these results are doubtful; see the notes after them.", "values": {"conductivity_W_per_m_K": null}, "structure": {"cell": {"a": 8.602}, "sites": [["K", "8c", 0.25, 0.25, 0.25], ["Ca", "2a", 0, 0, 0], ["U", "6b", 0, 0.5, 0.5], ["O", "12d", 0.25, 0, 0.5], ["O", "12e", 0.2734, 0, 0]], "relaxed_in": "r²SCAN", "starting_structure": "a measured one from the Crystallography Open Database"}, "ground_state": {"method": "r²SCAN", "program": "our DFT code", "energy_above_hull_meV_per_atom": 0, "magnetic_order": "none"}, "notes_on_the_results": {"notes": ["No conductivity was calculated, since the Boltzmann equation needs every phonon to be real.", "There are imaginary modes at 2 of the 3 wavevectors that were calculated. The lowest calculated mode is 32i cm⁻¹ at H. It has 100% of its kinetic energy on O. O moves furthest. So the crystal would distort at 0 K, unless zero-point motion prevents it. Heat can make such a structure stable, which harmonic phonons can't show."]}, "run_times": {"this_property": ["Our DFT code, r²SCAN single point (20 atoms, 128 k-points): 21 s on 4 vCPUs (AMD EPYC).", "Our DFT code, r²SCAN single point, 19 runs: from 19 s (20 atoms, 128 k-points) to 66 s (40 atoms, 64 k-points) on 16 vCPUs (AMD EPYC), summing to 14 min.", "Our DFT code, r²SCAN DFPT permittivity and Born charges with their ground state (20 atoms, 4×4×4 k-mesh, 4×4×4 k-mesh for the field's response in a reduced basis): 97 s on 16 vCPUs (AMD EPYC).", "phonopy, phonon spectrum and thermal properties from given force constants (20 atoms): 2 s on 4 vCPUs (AMD EPYC).", "phonopy, phonon density of states from given force constants (20 atoms): 2 s on 4 vCPUs (AMD EPYC).", "Together these used 4.2 vCPU-hours."]}}